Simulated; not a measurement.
{"material": "amorphous Ge₂₈Se₅₃S₁₉", "nominal_atomic_percent": {"Ge": 28.0, "S": 19.0, "Se": 53.0}, "how_its_cells_were_made": "A learned potential (a NEP) cooled 6 melts of about 100 atoms (starting temperature 1200 K) at 0.7 K/ps, under 0.3 GPa, and another, PET-MAD, annealed them. VASP, in r²SCAN+rVV10 without spin, then relaxed each glass's atoms and volume at 0 K. The melts were cooled under a load, which was chosen to bring six trial glasses near their measured densities. So fast a quench leaves more disorder than a real glass has, and the composition may really crystallise or unmix.", "cell": "Number 3 of 6. One cell's values scatter about the glass's.", "atoms_in_the_cell": {"Ge": 28, "S": 19, "Se": 53}, "structure": {"method": "A learned potential's quench, last relaxed in r²SCAN+rVV10 by our DFT code.", "cubic_cell_side_angstrom": 14.32, "positions_angstrom": {"Ge": [[2.49, 12.75, 0.77], [7.96, 9.68, 5.81], [0.82, 9.86, 2.53], [4.96, 6.38, 9.43], [2.88, 0.07, 6.03], [2.39, 6.93, 3.64], [9.96, 9.34, 12.52], [9.53, 3.82, 0.7], [5.57, 2.97, 8.5], [3.96, 12.79, 11.77], [9.76, 11.39, 0.83], [10.9, 3.33, 6.53], [10.59, 6.14, 12.65], [10.53, 14.3, 4.86], [13.24, 5.58, 5.38], [11.96, 12.9, 12.3], [6.54, 3.95, 0.49], [12.69, 12.76, 6.48], [5.67, 7.13, 2.18], [6.86, 9.87, 2.37], [6.39, 0.48, 10.76], [0.61, 13.78, 12.46], [3.74, 0.67, 3.17], [7.62, 8.54, 8.43], [8.78, 2.3, 9.31], [0.99, 11.62, 7.71], [1.64, 6.76, 9.87], [10.53, 7.28, 6.79]], "S": [[4.35, 13.25, 1.89], [8.83, 7.44, 12.21], [10.52, 5.79, 0.54], [8.13, 3.48, 13.31], [8.59, 0.79, 10.95], [5.22, 2.41, 10.62], [1.55, 0.3, 0.01], [7.85, 10.68, 7.82], [10.72, 9.48, 0.31], [4.84, 9.15, 1.71], [13.08, 3.48, 6.16], [6.96, 7.76, 6.43], [7.27, 1.75, 7.7], [3.15, 6.84, 8.21], [0.79, 12.03, 2.06], [10.11, 11.57, 3.02], [4.97, 11.67, 10.1], [12.76, 7.04, 7.03], [5.7, 13.9, 12.66]], "Se": [[6.05, 8.35, 10.17], [0.96, 3.73, 11.94], [1.23, 8.66, 0.51], [3.01, 12.09, 6.56], [11.0, 2.03, 8.52], [9.76, 2.19, 4.79], [1.23, 5.29, 4.93], [8.75, 4.58, 9.96], [4.59, 6.1, 4.06], [0.21, 8.63, 9.6], [12.99, 0.7, 11.87], [7.4, 11.28, 0.53], [2.26, 14.12, 10.78], [3.62, 3.29, 7.21], [7.9, 7.77, 2.72], [9.05, 13.52, 3.19], [3.16, 11.23, 13.38], [12.85, 9.46, 3.01], [0.31, 4.71, 9.95], [11.95, 9.3, 11.28], [7.87, 3.86, 2.45], [11.75, 5.99, 3.58], [13.61, 10.57, 6.42], [13.95, 11.62, 12.58], [2.21, 1.53, 7.8], [2.18, 9.17, 4.34], [1.89, 10.28, 9.46], [4.9, 2.29, 0.16], [5.07, 0.44, 5.15], [13.8, 4.72, 13.61], [11.24, 2.15, 0.72], [8.78, 11.24, 11.65], [5.64, 13.44, 8.94], [6.65, 11.05, 4.43], [10.35, 12.95, 6.81], [10.6, 13.38, 14.17], [9.8, 7.75, 8.99], [10.82, 4.29, 11.2], [5.57, 6.06, 0.08], [3.6, 2.76, 2.05], [12.82, 13.95, 4.42], [13.18, 7.23, 2.22], [2.83, 7.06, 11.9], [10.64, 12.02, 10.46], [14.07, 13.59, 8.26], [10.19, 9.06, 5.21], [9.52, 5.22, 6.08], [12.63, 7.4, 12.52], [6.45, 5.13, 8.09], [13.27, 3.29, 1.02], [4.23, 5.22, 11.37], [2.31, 6.71, 1.27], [1.6, 0.67, 4.12]]}}, "density": {"method": "The volume that VASP's r²SCAN+rVV10 gave after the learned potential's quench.", "known_error": "It was about 4% under the measured density in 32 chalcogenide glasses and films.", "g_per_cm3": 3.86}, "thermal_conductivity": {"method": "Calculated by the harmonic theory of Allen and Feldman, in r²SCAN+rVV10 without spin, by our plane-wave PAW DFT code. That relaxed the cell's atoms again at its volume, to 0.003 eV/Å, and found its force constants by perturbation theory, at 300 eV and Γ. They were interpolated to 4×4×4 wavevectors, with the long-ranged forces of the Born charges. A mode's diffusivity sums its couplings to the others by the heat flux, and we gave that sum's delta function a Gaussian's standard deviation of 0.47 meV, which is four spacings of the lower half of the modes. The modes have Bose–Einstein statistics, and the structure is frozen at every temperature. Anharmonicity, the long free paths of sound waves, any electrons' heat and a film's interfaces are left out.", "known_error": "It usually reads low, and it failed its check on changes. For about 35 chalcogenide glasses and films at room temperature, it gave a median of about 0.75 of the measured value, and 0.6 to 1.15 for eight in ten. Most bulk selenides read about 0.7, as did Ge₂Sb₂Te₅, the best-measured film, while one laboratory's films and two Te-rich glasses mostly read high. It followed the changes among bulk Ge–Ga–Se glasses, but among like tellurides it did worse than assuming none. Other temperatures are unchecked, and many such glasses soften or crystallise below 600 K.", "at_300_k_w_per_m_k": 0.153, "along_x_y_and_z_at_300_k_w_per_m_k": [0.171, 0.147, 0.141], "by_temperature_w_per_m_k": {"100 K": 0.135, "150 K": 0.144, "200 K": 0.149, "250 K": 0.151, "300 K": 0.153, "400 K": 0.154, "500 K": 0.155, "600 K": 0.156}}, "dielectric_response": {"method": "Perturbation theory in r²SCAN+rVV10 by our DFT code, on one shifted k-point, with the ions' part from the harmonic modes at Γ. One soft mode can dominate that part in a cell.", "known_error": "These weren't checked against measurements, and defect levels in a quenched cell's gap can inflate them. In 99 chalcogenide cells the electronic constant was a median 6% above that of a method in VASP, and the static one 9%.", "electronic_dielectric_constant": 5.77, "static_dielectric_constant": 7.45, "mean_born_charges_e": {"Ge": 2.43, "S": -1.41, "Se": -0.78}}, "run_times": ["r²SCAN+rVV10 relaxation, perturbation theory with a field and Allen–Feldman sums in our DFT code (100 atoms): 1,060 s on 16 vCPUs (AMD EPYC)."]}